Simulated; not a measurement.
{"formula": "MgMnRh4Ga2", "space_group": "P4/mmm", "property": "altermagnetism and spin splitting", "method": {"name": "r²SCAN", "program": "dft", "known_error": "Its classing of a given order agreed with a second analysis for all 137 antiferromagnets in our tests, so it is as sure as the calculated order and structure."}, "notes": ["In the calculated order, spins are opposed in half of the Mn–Mn pairs at 4.27 Å and in all at 6.04 Å. The real crystal's pattern can be another.", "The remaining notes are on the crystal's structure and ground state.", "r²SCAN can give a metal moments that are too large, or that the real one lacks, and can choose the wrong order."], "values": {"is_altermagnet": false, "largest_spin_moment_within_a_sphere_μB": 3.83}, "structure": {"cell": {"a": 4.267, "c": 6.04}, "sites": [["Mg", "1a", 0, 0, 0], ["Mn", "1d", 0.5, 0.5, 0.5], ["Rh", "4i", 0, 0.5, 0.2538], ["Ga", "1b", 0, 0, 0.5], ["Ga", "1c", 0.5, 0.5, 0]], "relaxed_in": "r²SCAN", "starting_structure": "a calculated one from the Open Quantum Materials Database"}, "ground_state": {"method": "r²SCAN", "program": "dft", "energy_above_hull_meV_per_atom": 0, "magnetic_order": "antiferromagnetic"}, "notes_on_the_results": {"notes": ["It isn't an altermagnet, since a translation takes one spin's atoms to the other's, which makes the two spins' bands the same at every k-point. None of the orders that were searched is one."]}}